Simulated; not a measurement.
{"formula": "Zr2Au2Zn15", "space_group": "R-3m", "property": "electric field gradients and quadrupole couplings", "method": {"name": "r²SCAN", "program": "dft", "known_error": "These runs use's own PAW data, which differ from the ground state's."}, "notes": ["The gradients are for atoms at rest. Vzz is the tensor's principal value of largest size. A coupling is the size of eQVzz/h, for the isotope's tabulated quadrupole moment Q (Stone, IAEA, INDC(NDS)-0833, 2021). A site's number counts its element's sites in the structure's order.", "Spin–orbit coupling is left out, which can move the gradients at and beside Au. In our tests it moved some heavy elements' by next to nothing, and Bi's in Bi₂Se₃ by over half."], "caution": "Some of these results are doubtful; see the notes after them.", "structure": {"cell": {"a": 8.785, "c": 12.848}, "sites": [["Zr", "6c", 0, 0, 0.3424], ["Au", "6c", 0, 0, 0.1115], ["Zn", "9d", 0.5, 0, 0.5], ["Zn", "18f", 0.3018, 0, 0], ["Zn", "18h", 0.1596, 0.8404, 0.4853]], "relaxed_in": "r²SCAN", "starting_structure": "a calculated one from the Alexandria database"}, "values": {"sites": {"Zr": {"Vzz_1e21_V_per_m2": -1.33, "asymmetry": 0.0, "isotope": "91Zr", "quadrupole_coupling_size_MHz": 5.65, "highest_NQR_line_MHz": 1.7}, "Au": {"Vzz_1e21_V_per_m2": -3.91, "asymmetry": 0.0, "Vzz_axis": "along c (towards a neighbouring Au)", "isotope": "197Au", "quadrupole_coupling_size_MHz": 51.7, "highest_NQR_line_MHz": 25.9}, "Zn1": {"Vzz_1e21_V_per_m2": -2.01, "asymmetry": 0.41, "isotope": "67Zn", "quadrupole_coupling_size_MHz": 5.92, "highest_NQR_line_MHz": 1.72}, "Zn2": {"Vzz_1e21_V_per_m2": -2.9, "asymmetry": 0.89, "isotope": "67Zn", "quadrupole_coupling_size_MHz": 8.57, "highest_NQR_line_MHz": 2.31}, "Zn3": {"Vzz_1e21_V_per_m2": 1.87, "asymmetry": 0.23, "isotope": "67Zn", "quadrupole_coupling_size_MHz": 5.52, "highest_NQR_line_MHz": 1.64}}}, "ground_state": {"method": "r²SCAN", "program": "dft", "energy_above_hull_meV_per_atom": 3, "magnetic_order": "none"}, "notes_on_the_results": {"notes": ["By Löwdin's projections in the DFT code, Au's d orbitals hold 9.74 electrons, and dxy + dx²−y² − (dxz + dyz)/2 − dz² is +0.01, with z along the axis of Vzz. These counts move charge from anions to cations, so they compare only between sites with like neighbours, and to about 0.03 electron. A positive imbalance makes Vzz more positive, but uneven p orbitals, which aren't counted, often outweigh it.", "The gradient at Au is less sure than the known error says. Those of linear gold(I) were 11 to 38% too small, and those of square-planar gold(III) up to 1.9 mm/s off, most of all where the measured one is near zero.", "At Zr, Zn1, Zn2 and Zn3, a coarser mesh of k-points may change the gradient by up to a quarter, or by 0.04 × 10²¹ V/m² where it is small.", "Where the asymmetry is near 1, Vzz's sign and axis say little."]}, "run_times": {"this_property": ["r²SCAN single point with electric field gradients (19 atoms, 704 k-points): 2.6 min on 4 vCPUs (Intel Xeon).", "r²SCAN single point with electric field gradients on a coarser k-mesh as a check (19 atoms, 400 k-points): 48 s on 4 vCPUs (Intel Xeon).", "r²SCAN single point (19 atoms, 400 k-points): 21 s on 16 vCPUs (AMD EPYC).", "Together these used 19 vCPU-minutes."]}}